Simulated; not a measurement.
{"formula": "Na3In3SnO8", "space_group": "R-3m", "property": "electric field gradients and quadrupole couplings", "method": {"name": "r²SCAN", "program": "dft", "known_error": "In our tests on 74 crystals, 83 quadrupole couplings of various elements lay typically 10% from the measured ones, and within 25% four times in five, though small ones can be far off."}, "notes": ["The gradients are for atoms at rest. Vzz is the tensor's principal value of largest size. A coupling is the size of eQVzz/h, for the isotope's tabulated quadrupole moment Q (Stone, IAEA, INDC(NDS)-0833, 2021). A site's number counts its element's sites in the structure's order.", "Spin–orbit coupling is left out, which can move the gradients at and beside In and Sn. In our tests it moved some heavy elements' by next to nothing, and Bi's in Bi₂Se₃ by over half.", "The remaining notes are on the crystal's structure and ground state.", "The gap in r²SCAN is typically 20 to 30% too narrow, by our tests."], "caution": "Some of these results are doubtful; see the notes after them.", "structure": {"cell": {"a": 6.445, "c": 16.504}, "sites": [["Na", "9d", 0.5, 0, 0.5], ["In", "9e", 0.5, 0, 0], ["Sn", "3a", 0, 0, 0], ["O", "6c", 0, 0, 0.2638], ["O", "18h", 0.1578, 0.8422, 0.0675]], "relaxed_in": "r²SCAN", "starting_structure": "a calculated one from the Alexandria database"}, "values": {"sites": {"Na": {"Vzz_1e21_V_per_m2": -0.54, "asymmetry": 0.5, "isotope": "23Na", "quadrupole_coupling_size_MHz": 1.37, "highest_NQR_line_MHz": 0.711}, "In": {"Vzz_1e21_V_per_m2": 7.13, "asymmetry": 0.06, "Vzz_axis": "at 76° to its shortest bond (to O)", "isotope": "115In", "quadrupole_coupling_size_MHz": 133, "highest_NQR_line_MHz": 22.2}, "Sn": {"Vzz_1e21_V_per_m2": 5.45, "asymmetry": 0.0}, "O1": {"Vzz_1e21_V_per_m2": -1.84, "asymmetry": 0.0, "isotope": "17O", "quadrupole_coupling_size_MHz": 1.14, "highest_NQR_line_MHz": 0.341}, "O2": {"Vzz_1e21_V_per_m2": -3.25, "asymmetry": 0.98, "isotope": "17O", "quadrupole_coupling_size_MHz": 2.01, "highest_NQR_line_MHz": 0.534}}}, "ground_state": {"method": "r²SCAN", "program": "dft", "energy_above_hull_meV_per_atom": 21, "magnetic_order": "none"}, "notes_on_the_results": {"notes": ["Among the atoms of In, Vzz lies along 3 different directions.", "By Löwdin's projections, In's p orbital along the axis of Vzz holds 0.39 electrons, and the two across it 0.41 each on average. These counts move charge from anions to cations, so they compare only between sites with like neighbours, and to about 0.03 electron. In our tests an imbalance of under 0.2 electron followed the gradient poorly.", "Where the asymmetry is near 1, Vzz's sign and axis say little."]}, "run_times": {"this_property": ["r²SCAN single point with electric field gradients (15 atoms, 6×6×6 k-mesh): 21 s on 4 vCPUs (Intel Xeon).", "r²SCAN single point (15 atoms, 6×6×6 k-mesh): 30 s on 4 vCPUs (Intel Xeon).", "Together these used 3.4 vCPU-minutes."]}}